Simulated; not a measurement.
{"formula": "SrCO3", "space_group": "P2_1/m", "property": "lattice thermal conductivity", "of": {"temperature_K": 300}, "method": {"name": "the phonons' Boltzmann equation with three-phonon, four-phonon and isotope scattering, and wave-like tunnelling between branches, on forces from r²SCAN", "program": "The DFT code, phono3py 4.13 and FourPhonon 1.3, with our own scripts for the force constants", "known_error": "In our tests near 300 K, some in PBEsol, crystals that were too anharmonic for this method or had imaginary modes came out at 0.3 to 4 times the measured value."}, "notes": ["The crystal is taken as perfectly ordered, and any mixing of its elements on one kind of site, as in a solid solution, would usually lower the conductivity, and greatly if their masses differ widely.", "An element's sites are numbered in the order in which the structure lists them.", "Wavevectors q are in the reciprocal axes of the conventional cell.", "The remaining notes are on the crystal's structure and ground state.", "The gap in r²SCAN is typically 20 to 30% too narrow, by our tests."], "caution": "Some of these results are doubtful; see the notes after them.", "values": {"conductivity_W_per_m_K": null}, "structure": {"cell": {"a": 4.299, "b": 5.08, "c": 6.417, "beta": 108.21}, "sites": [["Sr", "2e", 0.1082, 0.25, 0.2723], ["C", "2e", 0.5013, 0.25, 0.746], ["O", "2e", 0.8028, 0.25, 0.8682], ["O", "4f", 0.3553, 0.0307, 0.6785]], "relaxed_in": "r²SCAN", "starting_structure": "a calculated one from the Alexandria database"}, "ground_state": {"method": "r²SCAN", "program": "dft", "energy_above_hull_meV_per_atom": 18, "magnetic_order": "none"}, "notes_on_the_results": {"notes": ["The conductivity isn't settled, since the calculation gives its phonons a mean width of 9.3% of their frequencies, which is too wide for the method, whose limit is 8%. That width may be the method's error, since the crystal has stiff bonds, with phonons up to 1542 cm⁻¹, and where such bonds swing, as in a molecular ion, this method can overstate four-phonon scattering. Without four-phonon scattering, whose calculated rates are unsure once they are so high, the mean width would be 4.2%. The fitted force constants give no imaginary phonon.", "The solution itself came to 1.76 W/(m K), as a mean over directions. That and the figures below may be far off, and count as no values. In our tests, crystals that were too anharmonic mostly came out at 0.4 to 0.9 times their measured conductivities, but CuI at 4 times. The force constants were fitted to the forces in 142 randomly displaced supercells, with Born charges found by perturbation theory with r²SCAN.", "By direction, the solution came to 2.01 W/(m K) along a, 1.90 along b and 1.24 along c, and its principal values are 1.23, 1.90 and 2.15. The lowest lies 5° from c.", "The heat capacity is 2.04 MJ/(m³ K). In displacements as large as classical thermal motion's, the cubic forces are 13% of the harmonic ones. The strongest bonds set that figure, which says little of a loosely held atom. Over all the modes, most of which carry little heat, the phonons' widths are on average 9.3% of their frequencies, and would be 4.2% without four-phonon scattering. Four-phonon collisions make 25% of the scattering of those that carry the heat.", "Half of the heat is carried by phonons below 55 cm⁻¹, and nine tenths below 170, in a spectrum that reaches 1542 and whose widest gap runs from 314 to 691. Half is carried by free paths of over 11 nm, in modes that hold 0.87% of the heat capacity. Half is carried by phonons that are faster than 2.8 km/s, and half by those that live longer than 3.5 ps. These medians follow whichever modes still carry the heat, so more scattering can raise them.", "By frequency, in steps of 25 cm⁻¹ from zero, the shares of the heat are 9, 36, 22, 11, 5, 3, 4, 3 and 2%, with 4% above 225. By branch, counted from the lowest at each wavevector, the first 6 carry 24, 28, 27, 2, 2 and 2%, and the other 24 together 15%.", "These are the 8 modes with the largest shares of the heat on this mesh of 847 wavevectors, each with its number of equivalent wavevectors, its frequency, speed and lifetime, and their joint share: branch 3 at q = (1/11, 0, 0), ×2, 43 cm⁻¹, 5.8 km/s, 16 ps, 5.5%; branch 3 at q = (1/11, 0, −1/7), ×2, 39 cm⁻¹, 4.7 km/s, 14 ps, 3.1%; branch 2 at q = (0, 0, 1/7), ×2, 18 cm⁻¹, 2.2 km/s, 61 ps, 3.0%; branch 3 at q = (1/11, 1/11, 0), ×4, 59 cm⁻¹, 6.0 km/s, 4.2 ps, 2.4%; branch 3 at q = (0, 1/11, 0), ×2, 39 cm⁻¹, 6.3 km/s, 7.7 ps, 2.3%; branch 2 at q = (0, 1/11, 0), ×2, 22 cm⁻¹, 3.8 km/s, 20 ps, 2.1%; branch 2 at q = (1/11, 1/11, 0), ×4, 32 cm⁻¹, 3.5 km/s, 11 ps, 2.1%; branch 3 at q = (0, 0, 1/7), ×2, 41 cm⁻¹, 5.5 km/s, 6.2 ps, 1.9%. The modes nearest Γ also stand for the longer waves that the mesh misses, so their shares, and those of the lowest frequencies, depend on the mesh. The four-phonon rates are sampled at random, so the lifetime and share of a mode that is scattered mostly that way can be far off.", "It would be 44% higher without four-phonon scattering, 1% higher with one isotope of each element, and the same by relaxation times, which treat every collision as resisting the flow. Tunnelling between modes gives 19% of it, or 0.33 W/(m K), which is left out of the shares of the heat above. Our own correction for the longest sound waves, which phono3py's mesh samples poorly, gives 13% of the conductivity. In grains of 100 nm, whose walls scatter every phonon, it is 1.50 W/(m K), or 85% as much. That includes 0.33 W/(m K) of tunnelling, which was calculated again with the walls' scattering added to the modes' widths. Of the heat in those grains, tunnelling aside, half is carried below 61 cm⁻¹ and nine tenths below 183, and the lowest three branches carry 74%. With tunnelling, the conductivity within such a grain is 1.66 W/(m K) along a, 1.69 along b and 1.03 along c. Tunnelling isn't calculated again for the mean values without four-phonon scattering and with one isotope of each element, but is held at 0.33 W/(m K).", "By the fitted force constants, the lowest optical mode at Γ is 84 cm⁻¹, moving the atoms mostly along b, with 55% of its kinetic energy on Sr and 36% on O (32% on O2); and the lowest mode of the waves that double the cell, at q = (0, 0, 1/2), is 42 cm⁻¹, moving the atoms mostly along a, with 65% of its kinetic energy on Sr and 28% on O (21% on O2). A mode can be low because its atoms are heavy, so these shares needn't show which atom is held most loosely.", "At 300 K its phonons are strongly damped. Heat then also shifts their frequencies, which is left out, and can change the value by a third or more. The widths and the four-phonon share may be too high, and the conductivity too low, since the crystal has stiff bonds, with phonons up to 1542 cm⁻¹, and where such bonds swing, as in a molecular ion, this method can overstate four-phonon scattering.", "A separate calculation of its harmonic spectrum, by frozen waves, found no imaginary mode at its own wavevectors.", "The remaining notes are on the crystal's structure and ground state.", "The crystal lies 18 meV per atom above another structure of this formula, a measured one (COD 9008198) in space group Pnma."]}, "run_times": {"this_property": ["Drawing of randomly displaced supercells: 2 s on 4 vCPUs (AMD EPYC).", "r²SCAN single point, 144 runs: from 4 s (30 atoms, 6 k-points) to 64 s (50 atoms, 2×2×2 k-mesh) on 4 vCPUs, summing to 41 min.", "r²SCAN single point, 2 runs (50 atoms, 12 k-points): 6 to 19 s each on 16 vCPUs.", "r²SCAN DFPT permittivity and Born charges with their ground state (10 atoms, 72 k-points, further k-points of its own for the field's response): 9 s on 16 vCPUs (AMD EPYC).", "phono3py and FourPhonon, phonon Boltzmann transport with three-phonon scattering and randomly sampled four-phonon processes, after a fit of force constants to given forces (10 atoms, 847 three-phonon q-points): 3.1 min on 16 vCPUs (Intel Xeon).", "Together these used 3.7 vCPU-hours."]}}